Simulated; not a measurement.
{"material": "amorphous SiO₂/largely crystalline HfO₂ with an oxide layer of 75% Yb and 25% Sr", "family": "dipole layers between amorphous silica and largely crystalline hafnia", "design": {"dopant": "Yb", "codopant": "Sr", "share": 25}, "added_cations_1e14_per_cm2": {"Sr": 1.81, "Yb": 5.44}, "method": "Learned potentials made this structure. NEP89 quenched the two films, and PET-MAD relaxed them, and then, with every mass set to 25 u, melted the middle of the stack at 5000 K, held it at 3200 K for 4.5 ps, cooled it to 1400 K in 9 ps and then to 100 K, and relaxed it. r²SCAN in VASP at 420 eV (PAW, Γ point, dipole correction) then relaxed it for up to 12 steps, towards 0.12 eV/Å. Atoms tagged 0 stayed where the potentials put them, and those tagged 2 moved as one body. A threshold shift is the vacuum step of a blank, which is the same stack with a layer of HfO₂, less this stack's. The learned potential is poor for open 4f shells, so it melted Lu in place of Yb, and only the DFT relaxation tells the two apart. There Yb is trivalent, with its 4f electrons held in the core, so their levels are left out of the gap. Our DFT code has no PAW file of Eu, Gd or Yb with 4f in the core, so VASP calculated these cells. The undoped ones are our DFT code's.", "check_against_measurements": "This method missed its check: for six elements, differences between mean shifts were 0.32 V off, where 0.25 was allowed and predicting no change gives 0.44. That supports a large change's direction, and not its size. The other quantities are unchecked. Measured with Sr alone, in other stacks: the most negative of five caps of unknown dose (Kirsch et al., Applied Physics Letters, 2008), whose shifts were 0.25 to 0.6 V in size (Sivasubramani et al., VLSI Symposium 2007). No measured shift was compared for Yb.", "limits": "There is no silicon channel, gate metal or fixed charge, and the layer was put at the interface by hand. The potentials have no explicit long-range electrostatics. PET-MAD's energies favour large dipoles more than r²SCAN's do, so it probably exaggerates differences between layers. The slab's free faces can set its gap. The melt's height is fixed by an assumed volume for each oxide, which the added thickness mostly repeats.", "note": "This is one small glass. Its step scatters from glass to glass by 0.6 to 1.2 V, depending on the layer, so only the mean of many is a prediction. A state's shares are of its weight inside VASP's PAW spheres, and another division would give other shares.", "zero_of_the_shifts": "The blank only adds HfO₂ to HfO₂, which should shift nothing, yet its vacuum step lies 0.26 ± 0.05 V from that of the stack with no layer, for an unknown cause. So the zero of these shifts is unsure by about that much, and those from the blank were mostly more negative than the measured ones.", "threshold_shift_of_all_cells_V": {"mean": -0.468, "standard_error": 0.078, "cells": 127, "mean_from_the_stack_with_no_layer": -0.205}, "r2SCAN": {"vacuum_step_hafnia_less_silica_eV": -0.177, "slab_gap_eV": 3.692, "highest_filled_state_shares": {"Si": 0.0, "O": 0.92, "Hf": 0.05, "Yb": 0.03, "Sr": 0.0}, "lowest_empty_state_shares": {"Si": 0.13, "O": 0.38, "Hf": 0.12, "Yb": 0.27, "Sr": 0.1}, "threshold_shift_V": -1.607, "largest_force_left_eV_per_angstrom": 0.195, "dopants": {"Sr": {"effective_coordination_number": 4.48, "oxygen_bond_angstrom": 2.507, "share_of_its_oxygens_on_Si": 0.44, "share_of_its_oxygens_on_Hf": 0.67}, "Yb": {"effective_coordination_number": 5.44, "oxygen_bond_angstrom": 2.204, "share_of_its_oxygens_on_Si": 0.22, "share_of_its_oxygens_on_Hf": 0.83}}, "Si_O_Si_bridges": 44, "oxygens_on_one_Si": 8, "O_O_bonds": 0}, "structure_from_the_learned_potentials": {"cell_angstrom": [10.5, 10.5, 29.0], "elements": "Si Si Si O O Si O Si O O O O O Si O Si O Si O O O Si O O Si O O O O O Si Si Si O Si Si O Si O O O O Si O Si O O O O O Si Si O O O Si Si O O O Si O O Si O O O O O O O O O O Hf O Hf Hf Hf O O Hf O O O O O O Hf Hf O Hf Hf O O Hf Hf O O Hf Hf Hf O O O Hf O Hf O Hf Hf O O O O O Hf O O Hf O O O O O O O O O O Hf O O O O O Hf O O Hf O O O Hf O O O Yb Yb O O O Yb O Sr Yb Sr O O O Yb Yb O", "tags": "0111111110000101010111011111001000110011111001111100000000010000100101112111222211211221122121221212212121112212111211221111212112112221212222211111111111111111111", "positions_angstrom": [[6.223, 4.49, 6.463], [5.428, 4.393, 9.337], [8.902, 2.213, 10.541], [3.693, 5.223, 14.347], [0.778, 4.184, 13.515], [2.409, 5.449, 9.81], [1.12, 4.953, 8.98], [0.922, 5.551, 12.667], [1.91, 5.299, 11.385], [4.187, 0.811, 5.812], [7.568, 8.087, 5.914], [6.368, 3.982, 7.991], [7.666, 4.291, 5.715], [5.136, 8.523, 12.399], [9.73, 7.758, 7.395], [6.361, 3.234, 11.96], [4.166, 2.169, 8.006], [8.498, 10.348, 11.916], [9.373, 4.705, 7.649], [9.647, 0.967, 11.368], [5.668, 2.162, 12.976], [3.272, 0.145, 11.444], [4.89, 8.663, 6.267], [2.206, 1.11, 12.076], [9.5, 7.465, 11.337], [6.101, 5.763, 9.857], [8.204, 7.133, 10.416], [7.308, 10.382, 10.773], [3.679, 10.112, 8.106], [10.27, 10.38, 7.123], [7.506, 0.195, 9.173], [9.988, 9.17, 8.136], [6.169, 7.696, 6.723], [6.127, 0.39, 8.288], [6.635, 7.26, 9.856], [3.274, 6.753, 14.029], [9.416, 6.224, 5.365], [9.2, 7.764, 5.86], [9.921, 3.381, 10.1], [3.792, 4.704, 9.345], [6.821, 5.217, 15.549], [9.869, 6.226, 12.393], [1.722, 8.295, 9.94], [8.571, 9.499, 8.813], [10.389, 3.931, 8.662], [5.786, 8.118, 10.948], [8.273, 1.632, 9.164], [7.914, 2.85, 11.613], [2.646, 7.038, 9.515], [6.256, 8.744, 13.533], [9.216, 4.729, 6.019], [3.746, 9.859, 6.486], [6.428, 7.874, 8.346], [5.076, 3.48, 5.857], [2.205, 9.547, 5.945], [0.645, 10.102, 5.789], [0.906, 2.618, 6.12], [0.977, 9.071, 8.757], [0.717, 1.18, 5.317], [5.659, 3.274, 10.478], [3.995, 2.358, 6.386], [5.842, 6.102, 6.424], [2.51, 2.918, 5.994], [4.596, 0.791, 8.769], [4.235, 0.834, 10.314], [0.59, 2.769, 7.74], [10.373, 3.712, 5.443], [2.561, 9.3, 10.844], [10.183, 8.895, 5.094], [4.11, 7.312, 12.753], [6.376, 4.637, 12.767], [0.425, 7.647, 10.671], [9.688, 4.567, 22.084], [4.655, 2.506, 18.983], [7.699, 5.642, 17.246], [3.372, 7.742, 15.276], [0.939, 0.432, 22.377], [6.188, 8.341, 23.474], [2.684, 3.094, 23.476], [6.188, 9.814, 22.084], [9.854, 6.223, 18.036], [9.897, 10.383, 19.497], [6.187, 1.842, 21.891], [2.498, 8.09, 17.891], [5.935, 5.113, 18.378], [4.436, 1.798, 23.849], [0.938, 1.802, 23.849], [4.189, 3.495, 16.48], [6.261, 1.093, 19.65], [9.688, 3.096, 23.476], [2.689, 9.817, 22.09], [9.735, 7.157, 19.777], [6.185, 3.093, 23.476], [7.89, 6.262, 20.148], [0.938, 7.05, 23.849], [9.691, 8.345, 23.478], [3.234, 9.337, 16.525], [2.688, 1.845, 21.89], [6.991, 2.051, 18.101], [4.437, 0.431, 22.375], [4.435, 5.679, 22.369], [6.232, 0.392, 14.236], [6.191, 7.091, 21.887], [4.428, 8.203, 19.882], [7.934, 1.798, 23.847], [7.48, 9.014, 17.253], [8.378, 7.433, 16.124], [2.835, 1.54, 19.645], [7.939, 7.048, 23.843], [0.937, 5.684, 22.373], [5.86, 6.808, 19.679], [0.934, 4.245, 23.902], [2.319, 3.441, 19.378], [4.402, 9.992, 12.468], [4.397, 0.468, 20.335], [4.436, 4.239, 23.897], [0.996, 1.158, 16.297], [0.953, 5.989, 20.161], [9.694, 1.847, 21.892], [2.688, 8.343, 23.476], [0.668, 8.648, 19.873], [4.675, 10.455, 15.561], [1.045, 0.742, 20.208], [8.086, 0.432, 20.255], [7.936, 4.24, 23.898], [8.882, 8.772, 18.698], [9.69, 9.817, 22.089], [10.056, 1.516, 14.974], [2.877, 0.706, 17.672], [6.187, 4.564, 22.084], [2.589, 7.552, 19.796], [8.841, 4.011, 17.241], [4.439, 7.046, 23.842], [2.686, 7.094, 21.889], [9.698, 7.096, 21.89], [6.028, 10.182, 18.236], [7.936, 5.679, 22.371], [2.319, 5.271, 17.435], [2.684, 4.567, 22.087], [7.937, 0.429, 22.376], [4.44, 9.488, 23.901], [7.936, 9.489, 23.901], [0.94, 9.493, 23.906], [3.976, 4.364, 18.435], [6.464, 2.15, 15.398], [7.965, 0.432, 13.26], [4.096, 5.72, 20.074], [5.095, 1.556, 16.988], [0.766, 2.034, 13.273], [7.476, 10.346, 15.798], [9.117, 8.841, 12.129], [1.46, 9.708, 15.828], [0.579, 4.434, 18.446], [2.172, 2.018, 14.839], [7.563, 6.69, 13.87], [2.285, 4.018, 15.588], [0.503, 7.507, 16.3], [0.962, 3.028, 16.963], [1.63, 6.658, 13.676], [9.908, 0.727, 17.709], [5.487, 3.927, 14.62], [8.401, 2.042, 16.51], [6.443, 7.461, 17.884]]}, "structure_after_r2SCAN": {"cell_angstrom": [10.5, 10.5, 29.0], "elements": "Si Si Si O O Si O Si O O O O O Si O Si O Si O O O Si O O Si O O O O O Si Si Si O Si Si O Si O O O O Si O Si O O O O O Si Si O O O Si Si O O O Si O O Si O O O O O O O O O O Hf O Hf Hf Hf O O Hf O O O O O O Hf Hf O Hf Hf O O Hf Hf O O Hf Hf Hf O O O Hf O Hf O Hf Hf O O O O O Hf O O Hf O O O O O O O O O O Hf O O O O O Hf O O Hf O O O Hf O O O Yb Yb O O O Yb O Sr Yb Sr O O O Yb Yb O", "tags": "0111111110000101010111011111001000110011111001111100000000010000100101112111222211211221122121221212212121112212111211221111212112112221212222211111111111111111111", "positions_angstrom": [[6.223, 4.49, 6.463], [5.414, 4.376, 9.332], [8.864, 2.214, 10.549], [3.598, 5.107, 14.31], [0.691, 4.096, 13.443], [2.4, 5.434, 9.807], [1.116, 4.944, 8.964], [0.868, 5.488, 12.642], [1.88, 5.279, 11.372], [4.187, 0.811, 5.812], [7.568, 8.087, 5.914], [6.368, 3.982, 7.991], [7.666, 4.291, 5.715], [5.058, 8.418, 12.381], [9.73, 7.758, 7.395], [6.282, 3.167, 11.937], [4.166, 2.169, 8.006], [8.436, 10.32, 11.927], [9.373, 4.705, 7.649], [9.588, 0.961, 11.396], [5.573, 2.079, 12.911], [3.27, 0.11, 11.439], [4.89, 8.663, 6.267], [2.182, 1.08, 12.026], [9.473, 7.457, 11.334], [6.102, 5.735, 9.844], [8.162, 7.144, 10.427], [7.278, 10.339, 10.753], [3.679, 10.112, 8.106], [10.27, 10.38, 7.123], [7.496, 0.181, 9.172], [9.988, 9.17, 8.136], [6.169, 7.696, 6.723], [6.127, 0.39, 8.288], [6.601, 7.245, 9.856], [3.209, 6.65, 14.02], [9.416, 6.224, 5.365], [9.2, 7.764, 5.86], [9.894, 3.37, 10.09], [3.781, 4.694, 9.332], [6.784, 4.952, 15.521], [9.832, 6.187, 12.356], [1.706, 8.274, 9.94], [8.571, 9.499, 8.813], [10.389, 3.931, 8.662], [5.694, 8.076, 10.911], [8.261, 1.62, 9.168], [7.86, 2.843, 11.607], [2.624, 7.02, 9.5], [6.19, 8.584, 13.509], [9.216, 4.729, 6.019], [3.746, 9.859, 6.486], [6.428, 7.874, 8.346], [5.076, 3.48, 5.857], [2.205, 9.547, 5.945], [0.645, 10.102, 5.789], [0.906, 2.618, 6.12], [0.977, 9.071, 8.757], [0.717, 1.18, 5.317], [5.634, 3.221, 10.43], [3.995, 2.358, 6.386], [5.842, 6.102, 6.424], [2.51, 2.918, 5.994], [4.596, 0.791, 8.769], [4.242, 0.797, 10.314], [0.59, 2.769, 7.74], [10.373, 3.712, 5.443], [2.56, 9.265, 10.837], [10.183, 8.895, 5.094], [3.993, 7.235, 12.711], [6.248, 4.562, 12.751], [0.39, 7.632, 10.646], [9.417, 4.291, 21.946], [4.419, 2.266, 18.915], [7.52, 5.419, 17.261], [3.388, 7.609, 15.274], [0.668, 0.156, 22.239], [5.917, 8.064, 23.336], [2.413, 2.818, 23.338], [5.917, 9.538, 21.947], [9.617, 6.03, 17.911], [9.648, 10.148, 19.398], [5.916, 1.566, 21.753], [2.214, 7.945, 17.794], [5.683, 4.873, 18.27], [4.165, 1.521, 23.711], [0.667, 1.526, 23.711], [4.0, 3.322, 16.405], [5.988, 0.808, 19.545], [9.416, 2.82, 23.338], [2.418, 9.541, 21.953], [9.476, 6.926, 19.667], [5.914, 2.816, 23.338], [7.647, 5.989, 19.987], [0.667, 6.774, 23.712], [9.42, 8.069, 23.34], [3.094, 9.188, 16.504], [2.417, 1.568, 21.753], [6.776, 1.748, 18.018], [4.166, 0.154, 22.238], [4.164, 5.402, 22.232], [6.077, 0.243, 14.198], [5.92, 6.814, 21.749], [4.145, 7.883, 19.722], [7.662, 1.521, 23.71], [7.22, 8.79, 17.171], [8.16, 7.272, 16.074], [2.58, 1.305, 19.558], [7.668, 6.771, 23.705], [0.666, 5.407, 22.236], [5.6, 6.527, 19.575], [0.663, 3.968, 23.765], [2.046, 3.177, 19.231], [4.386, 9.927, 12.467], [4.123, 0.198, 20.214], [4.165, 3.962, 23.759], [0.854, 0.989, 16.201], [0.672, 5.737, 20.044], [9.423, 1.57, 21.755], [2.417, 8.066, 23.338], [0.408, 8.39, 19.76], [4.502, 10.302, 15.467], [0.807, 0.466, 20.092], [7.809, 0.151, 20.133], [7.665, 3.964, 23.761], [8.633, 8.555, 18.594], [9.419, 9.541, 21.952], [9.922, 1.327, 14.874], [2.652, 0.536, 17.574], [5.916, 4.288, 21.946], [2.302, 7.264, 19.655], [8.633, 3.757, 17.373], [4.168, 6.769, 23.705], [2.415, 6.818, 21.751], [9.427, 6.82, 21.752], [5.685, 9.923, 18.091], [7.665, 5.403, 22.234], [2.117, 5.085, 17.394], [2.413, 4.29, 21.95], [7.666, 0.152, 22.238], [4.169, 9.211, 23.763], [7.665, 9.213, 23.764], [0.669, 9.216, 23.768], [3.73, 4.113, 18.364], [6.296, 1.97, 15.352], [7.818, 0.367, 13.242], [3.861, 5.422, 19.997], [4.895, 1.384, 16.904], [0.657, 1.915, 13.211], [7.295, 10.173, 15.756], [9.117, 8.841, 12.124], [1.376, 9.562, 15.688], [0.297, 4.202, 18.337], [2.03, 1.893, 14.775], [7.471, 6.502, 13.85], [2.128, 3.894, 15.526], [0.249, 7.467, 16.267], [0.714, 2.886, 16.794], [1.557, 6.572, 13.685], [9.769, 0.51, 17.622], [5.361, 3.767, 14.595], [8.23, 1.82, 16.484], [6.249, 7.21, 17.822]]}, "run_times": ["melt and quench of 2 cells with the learned potential PET-MAD, 64 runs (163 atoms): 2,283 to 5,986 s each on 4 vCPUs (AMD EPYC, Intel Xeon).", "r²SCAN relaxation in VASP, 127 runs (163 atoms): 1,312 to 5,011 s each on 16 vCPUs (AMD EPYC, Intel Xeon).", "HSE06 single point in VASP, 4 runs (163 atoms): 970 to 1,998 s each on 16 vCPUs (AMD EPYC)."]}